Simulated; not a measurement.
{"formula": "MnFeZn2", "space_group": "I4/mmm", "property": "relaxed structure and formation energy", "method": {"name": "r²SCAN", "program": "dft", "known_error": "On magnetic metals in our tests, it missed measured formation enthalpies by 0.08 eV per atom and volumes by 2% on average. Its competing phases and elements may have used any of our builds. Put on one zero, their energies agreed within 0.13 meV per atom in nine of ten, but about one magnetic run in fifty ended in another state."}, "notes": ["A learned potential took the relaxation's first steps, and DFT finished it. No distortion of lower symmetry was looked for, except any that an order of spins or orbitals brings, so the crystal may be unstable against one.", "The hull is built from a list of measured and predicted phases of these elements, in the same method. Most of those were relaxed by a learned potential and then loosely by DFT, which in a few left the potential's cell as it was.", "In our tests the cohesive energies of 22 transition metals missed by 0.4 eV per atom on average, and a compound carries its elements' errors in proportion.", "The states at the Fermi level are averaged over about 0.1 eV.", "The formation energy is relative to antiferromagnetic δ-Mn (lower in r²SCAN than its usual form), ferromagnetic bcc Fe and hcp Zn.", "Our list of phases has no other structure of this formula, so none was compared.", "r²SCAN puts the magnetic metals Cr, Fe and Co too low in energy beside many of their compounds, so one that has been made can seem unstable, most of all where that element is among its competing phases. In our tests, the formation energies of CoSb, Co₂P, Zr₂Co, HfCo₂, FeGe, FeSi and Cr₃Si lay about 0.1 to 0.2 eV per atom above measured ones, but those of Pt's alloys with Cr or Fe (CrPt₃, FePt, FePt₃ and Fe₃Pt) lay about as far below.", "r²SCAN can give a metal moments that are too large, or that the real one lacks, and can choose the wrong order."], "values": {"formation_energy_eV_per_atom": -0.054, "energy_above_hull_meV_per_atom": 24, "cohesive_energy_eV_per_atom": 2.76, "band_gap_eV": 0.0, "states_at_fermi_level_per_eV_per_atom": 0.5, "unenhanced_sommerfeld_coefficient_mJ_per_K2_per_mol_of_atoms": 1.18, "density_g_per_cm3": 7.66, "volume_Å3_per_atom": 13.1, "magnetic_order": "ferromagnetic", "kind_of_order_is_decided_in_this_method": true, "net_moment_μB_per_formula_unit": 5.85, "dimensions_of_bonding": 3, "is_polar": false, "nearest_neighbours_Å": {"Mn–Fe": 2.64, "Zn–Zn": 2.64}, "neighbours": {"Mn": "4 Fe at 2.64 Å and 8 Zn at 2.65 Å [cuboctahedron]", "Fe": "4 Mn at 2.64 Å and 8 Zn at 2.65 Å [cuboctahedron]", "Zn": "4 Zn at 2.64 Å, 4 Mn at 2.65 Å and 4 Fe at 2.65 Å [cuboctahedron]"}, "shortest_distances_of_other_pairs_Å": {"Mn–Mn": 3.73, "Fe–Fe": 3.73}, "lowest_mixture_of_other_formulas": [{"formula": "MnZn2", "space_group": "P6_3/mmc", "share_of_atoms": 0.75, "formation_energy_eV_per_atom": -0.105, "structure_is_by_analogy": true}, {"formula": "Fe", "share_of_atoms": 0.25}], "energy_above_that_mixture_meV_per_atom": 24}, "structure": {"cell": {"a": 3.733, "c": 7.519}, "sites": [["Mn", "2a", 0, 0, 0], ["Fe", "2b", 0, 0, 0.5], ["Zn", "4d", 0, 0.5, 0.25]], "relaxed_in": "r²SCAN", "before_relaxation": {"source": "a calculated one from the Alexandria database", "space_group": "I4/mmm", "cell": {"a": 3.751, "c": 7.396}, "sites": [["Mn", "2a", 0, 0, 0], ["Fe", "2b", 0, 0, 0.5], ["Zn", "4d", 0, 0.5, 0.25]]}}, "run_times": {"relaxation_and_ground_state": ["The learned potential PET-OMat, first guess at the structure, which DFT may not use (4 atoms): 8 s on 4 vCPUs (AMD EPYC).", "r²SCAN single point, 9 runs (spin-polarised): from 5 s (4 atoms, 200 k-points) to 15 s (8 atoms, 810 k-points) on 4 vCPUs (AMD EPYC), summing to 90 s.", "r²SCAN single point, 6 runs (spin-polarised): from 8 s (16 atoms, 256 k-points, light settings) to 22 s (16 atoms, 972 k-points) on 16 vCPUs (AMD EPYC), summing to 75 s.", "r²SCAN relaxation (4 atoms, 800 k-points, spin-polarised, 6 steps): 14 s on 4 vCPUs (AMD EPYC).", "r²SCAN relaxation, 6 runs (spin-polarised): from 6 s (8 atoms, 384 k-points, 6 steps) to 29 s (16 atoms, 192 k-points, 6 steps) on 16 vCPUs (AMD EPYC), summing to 93 s.", "r²SCAN single point with band energies (4 atoms, 3,888 k-points, bands at 336 k-points, spin-polarised): 12 s on 16 vCPUs (AMD EPYC).", "Together these used 55 vCPU-minutes."]}}